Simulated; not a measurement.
{"formula": "Ca4Pd2AgAu", "space_group": "R-3m", "property": "plasma frequency and Fermi velocity", "method": {"name": "r²SCAN", "program": "The DFT code and BoltzTraP2 26.3.1", "known_error": "In our tests on 28 metals, its plasma frequencies missed the measured ones by 13% in the median and were mostly too high, most of all in the magnets Fe and FeSn, at 1.7 and 2.6 times the measured."}, "notes": ["BoltzTraP2 interpolated the bands from 826 irreducible k-points. The sums over the Fermi surface are at 300 K, without spin–orbit coupling. The plasma frequency is Drude's, unscreened. All electrons are taken to have one mean free path λ, which isn't calculated. Correlations that make electrons heavier are left out."], "values": {"plasma_frequency_eV": 5.4, "rms_fermi_velocity_1e5_m_per_s": 7.08, "resistivity_times_mean_free_path_1e-16_ohm_m2": 13.7, "lowest_plasma_frequency_eV": 5.38, "highest_plasma_frequency_eV": 5.46, "resistivity_times_mean_free_path_along_best_axis_1e-16_ohm_m2": 13.7, "resistivity_times_mean_free_path_along_worst_axis_1e-16_ohm_m2": 13.7}, "structure": {"cell": {"a": 5.064, "c": 24.746}, "sites": [["Ca", "6c", 0, 0, 0.1266], ["Ca", "6c", 0, 0, 0.3766], ["Pd", "6c", 0, 0, 0.2528], ["Ag", "3a", 0, 0, 0], ["Au", "3b", 0, 0, 0.5]], "relaxed_in": "r²SCAN", "starting_structure": "a calculated one from the Alexandria database"}, "ground_state": {"method": "r²SCAN", "program": "dft", "energy_above_hull_meV_per_atom": 31, "magnetic_order": "none"}, "notes_on_the_results": {"notes": ["The plasma frequency is 5.38 eV in the ab plane and 5.46 along c, with a root mean square of 5.40. On their own k-mesh, these sums have 0.51 states per eV and atom at the Fermi level."]}, "run_times": {"this_property": ["r²SCAN single point with band energies (8 atoms, 256 k-points, bands at 58 k-points): 18 s on 4 vCPUs (AMD EPYC).", "r²SCAN single point with band energies, 6 runs (8 atoms, 256 k-points): from 9 s (bands at 320 k-points) to 22 s (bands at 826 k-points) on 16 vCPUs (AMD EPYC), summing to 76 s.", "BoltzTraP2, band interpolation and Boltzmann transport, 4 runs (8 atoms, 5 bands): from 10 s (58 irreducible k-points) to 12 s (826 irreducible k-points) on 4 vCPUs (AMD EPYC), summing to 42 s.", "Together these used 24 vCPU-minutes."]}}